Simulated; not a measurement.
{"formula": "C16H6S6", "space_group": "C2/c", "property": "relaxed structure and formation energy", "method": {"name": "r²SCAN+rVV10", "program": "dft", "known_error": "On molecular and organic crystals with hydrogen in our tests, none with a Hubbard U, it put 14 formation energies 0.1 eV per atom below their measured enthalpies, and made volumes 5% too small, on average. Its competing phases and elements may have used any of our builds. Put on one zero, their energies agreed within 0.13 meV per atom in nine of ten, but about one magnetic run in fifty ended in another state."}, "notes": ["A learned potential took the relaxation's first steps, and DFT finished it. No distortion of lower symmetry was looked for, except any that an order of spins or orbitals brings, so the crystal may be unstable against one.", "The hull is built from a list of measured and predicted phases of these elements, in the same method. Most of those were relaxed by a learned potential and then loosely by DFT, which in a few left the potential's cell as it was.", "The formation energy leaves out zero-point energy, which matters with so much hydrogen.", "The cohesive energy is relative to free atoms, and not to free molecules.", "An organic compound can lie far above the hull and still keep, since its bonds change only over high barriers.", "The groups are judged by their atoms' distances, and leave out bonds to metals.", "A label such as C1 counts that element's sites, in the structure's order.", "The formation energy is relative to graphite, H₂ molecules and orthorhombic S₈.", "Our list of phases has no other structure of this formula, so none was compared."], "caution": "Some of these results are doubtful; see the notes after them.", "structure": {"cell": {"a": 33.444, "b": 3.841, "c": 11.04, "beta": 101.06}, "sites": [["C", "8f", 0.0354, 0.159, 0.4045], ["C", "8f", 0.0514, 0.3023, 0.5168], ["C", "8f", 0.0943, 0.3154, 0.5358], ["C", "8f", 0.1105, 0.1822, 0.4376], ["C", "8f", 0.1534, 0.2012, 0.4604], ["C", "8f", 0.1693, 0.3476, 0.5756], ["C", "8f", 0.212, 0.377, 0.6012], ["C", "8f", 0.229, 0.2531, 0.5052], ["H", "8f", 0.0036, 0.1131, 0.3661], ["H", "8f", 0.0332, 0.3953, 0.5812], ["H", "8f", 0.2296, 0.4899, 0.6846], ["S", "8f", 0.072, 0.04, 0.3216], ["S", "8f", 0.1316, 0.4602, 0.6565], ["S", "8f", 0.192, 0.0944, 0.3839]], "relaxed_in": "r²SCAN+rVV10", "before_relaxation": {"source": "a measured one from the Crystallography Open Database", "space_group": "C2/c", "cell": {"a": 33.689, "b": 3.883, "c": 11.105, "beta": 101.09}, "sites": [["C", "8f", 0.0368, 0.1604, 0.4055], ["C", "8f", 0.0522, 0.302, 0.5163], ["C", "8f", 0.0953, 0.3139, 0.5353], ["C", "8f", 0.1109, 0.1857, 0.4385], ["C", "8f", 0.154, 0.2032, 0.4609], ["C", "8f", 0.1695, 0.348, 0.5749], ["C", "8f", 0.2121, 0.3763, 0.6001], ["C", "8f", 0.2289, 0.2538, 0.5049], ["H", "8f", 0.0086, 0.1291, 0.3762], ["H", "8f", 0.0364, 0.3818, 0.5731], ["H", "8f", 0.2273, 0.4689, 0.6739], ["S", "8f", 0.0729, 0.0423, 0.3223], ["S", "8f", 0.1321, 0.4606, 0.6559], ["S", "8f", 0.1922, 0.0962, 0.3844]]}}, "values": {"formation_energy_eV_per_atom": 0.16, "energy_above_hull_meV_per_atom": 229, "cohesive_energy_eV_per_atom": 5.41, "band_gap_eV": 1.56, "gap_is_direct": false, "least_direct_gap_eV": 1.82, "density_g_per_cm3": 1.86, "volume_Å3_per_atom": 12.43, "magnetic_order": "none", "covalent_groups_of_non_metals_per_formula_unit": {"C16H6S6": 1}, "dimensions_of_bonding": 0, "is_polar": false, "nearest_neighbours_Å": {"C–H": 1.08, "C–C": 1.37, "C–S": 1.72}, "neighbours": {"C1": "1 H at 1.08 Å, 1 C at 1.37 Å and 1 S at 1.73 Å (C–C–S 113°)", "C2 and C7": "1 H at 1.08 Å and 2 C at 1.37 to 1.41 Å (C–C–C 111 to 112°)", "C3, C4, C5, C6 and C8": "2 C at 1.38 to 1.43 Å (112 to 128° apart) and 1 S at 1.72 to 1.75 Å", "H1, H2 and H3": "1 C at 1.08 Å", "S1, S2 and S3": "2 C at 1.72 to 1.75 Å (91 to 92° apart)"}, "lowest_mixture_of_other_formulas": [{"formula": "C", "share_of_atoms": 0.518}, {"formula": "CH4", "space_group": "I-43m", "share_of_atoms": 0.268, "formation_energy_eV_per_atom": -0.258, "structure_is_from": "the Materials Project"}, {"formula": "S", "share_of_atoms": 0.214}], "energy_above_that_mixture_meV_per_atom": 229}, "measured": ["Measured at 160 K: a = 33.689 Å, b = 3.883 Å, c = 11.105 Å and β = 101.09° (Journal of the American Chemical Society, 1998; COD 4116703). The relaxed volume is 2.4% smaller. In the measured cell, the relaxed fractional coordinates put every atom but H within 0.05 Å of its measured place, and every H within 0.20 Å. A measured place of H is often rough, above all where it was found with X-rays, which hardly see H and put it too near the atom that it is bonded to.", "Measured: volume 12.73 Å³/atom (160 K, diffraction)."], "notes_on_the_results": {"notes": ["The strongest bonds, judged by their lengths, form separate C₁₆H₆S₆ groups, and the shortest contact between those is H–H at 2.39 Å. Between atoms other than H it is S–S at 3.37 Å.", "No moments survive from a start with parallel spins.", "The band gap is indirect, from the zone-boundary point k = (1, 0, 0) to the zone-boundary point k = (0.5, 0.5, −0.5). The least direct gap lies at the zone-boundary point k = (1, 0, 0). Here k is in the reciprocal axes of the conventional cell.", "In our tests on crystals of molecules, so narrow a gap in r²SCAN+rVV10 was typically 25 to 40% narrower than HSE06's, which may itself be too narrow."]}, "run_times": {"relaxation_and_ground_state": ["The learned potential PET-MAD, first guess at the structure, which DFT may not use (56 atoms): 41 s on 4 vCPUs (AMD EPYC).", "r²SCAN+rVV10 single point (56 atoms, 20 k-points, spin-polarised): 12 s on 16 vCPUs (AMD EPYC).", "r²SCAN+rVV10 relaxation, 2 runs (56 atoms): 19 s (60 k-points, 2 steps) and 20 s (20 k-points, 9 steps) on 16 vCPUs.", "r²SCAN+rVV10 single point with band energies, 2 runs (56 atoms, 20 k-points): 10 s (bands at 18 k-points) and 12 s (bands at 40 k-points) on 16 vCPUs (AMD EPYC).", "Together these used 22 vCPU-minutes."]}}